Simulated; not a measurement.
{"formula": "AuGe2", "space_group": "C2/c", "property": "relaxed structure and formation energy", "method": {"name": "r²SCAN", "program": "dft", "known_error": "On alloys and other crystals with few anions or none in our tests, it missed measured formation enthalpies by 0.05 eV per atom and volumes by 1.5% on average. Its competing phases and elements may have used any of our builds. Put on one zero, their energies agreed within 0.13 meV per atom in nine of ten, but about one magnetic run in fifty ended in another state."}, "notes": ["A learned potential took the relaxation's first steps, and DFT finished it. No distortion of lower symmetry was looked for, except any that an order of spins or orbitals brings, so the crystal may be unstable against one.", "The values with spin–orbit coupling rest on a further run, with no atom moved. All the others leave it out.", "The hull is built from a list of measured and predicted phases of these elements, in the same method. Most of those were relaxed by a learned potential and then loosely by DFT, which in a few left the potential's cell as it was.", "In our tests the cohesive energies of 22 transition metals missed by 0.4 eV per atom on average, and a compound carries its elements' errors in proportion.", "The states at the Fermi level are averaged over about 0.1 eV.", "The formation energy is relative to fcc Au and diamond Ge."], "structure": {"cell": {"a": 7.692, "b": 5.922, "c": 6.544, "beta": 115.4}, "sites": [["Au", "4c", 0.25, 0.25, 0], ["Ge", "8f", 0.1765, 0.1408, 0.3238]], "relaxed_in": "r²SCAN", "before_relaxation": {"source": "a calculated one, made by putting other elements into a structure from the Materials Project or the Crystallography Open Database and relaxing it with the learned potential PET-OMat", "space_group": "C2/c", "cell": {"a": 7.908, "b": 5.925, "c": 6.604, "beta": 115.02}, "sites": [["Au", "4c", 0.25, 0.25, 0], ["Ge", "8f", 0.1733, 0.143, 0.3212]]}}, "values": {"formation_energy_eV_per_atom": 0.112, "energy_above_hull_meV_per_atom": 112, "cohesive_energy_eV_per_atom": 3.62, "band_gap_eV": 0.0, "states_at_fermi_level_per_eV_per_atom": 0.35, "unenhanced_sommerfeld_coefficient_mJ_per_K2_per_mol_of_atoms": 0.82, "density_g_per_cm3": 8.44, "volume_Å3_per_atom": 22.44, "magnetic_order": "none", "formation_energy_with_spin_orbit_eV_per_atom": 0.104, "band_gap_with_spin_orbit_eV": 0.0, "states_at_fermi_level_with_spin_orbit_per_eV_per_atom": 0.36, "dimensions_of_bonding": 3, "is_polar": false, "nearest_neighbours_Å": {"Ge–Ge": 2.46, "Au–Ge": 2.5}, "neighbours": {"Au": "4 Ge (2 at 2.50 and 2 at 2.54 Å) [square, angles 86 to 94°]", "Ge": "2 Ge at 2.46 Å and 2 Au at 2.50 and 2.54 Å"}, "shortest_distances_of_other_pairs_Å": {"Au–Au": 3.83}, "lowest_mixture_of_other_formulas": [{"formula": "Ge", "share_of_atoms": 0.667}, {"formula": "Au", "share_of_atoms": 0.333}], "energy_above_that_mixture_meV_per_atom": 112}, "notes_on_the_results": {"notes": ["Another structure of this formula, one built by analogy with a form of AuSn₂, in space group Pbca, lies 23 meV per atom below the crystal. That structure has a formation energy of 0.089 eV per atom and 19.5 Å³ per atom, and is listed with 24 atoms in its primitive cell. On its own mesh of k-points, that structure's gap is zero in r²SCAN.", "No lower state came from starting with parallel spins."]}, "run_times": {"relaxation_and_ground_state": ["The learned potential PET-MAD, first guess at the structure, which DFT may not use (6 atoms): 16 s on 4 vCPUs (Intel Xeon).", "r²SCAN single point, 5 runs (6 atoms): from 7 s (240 k-points, light settings) to 40 s (700 k-points) on 4 vCPUs, summing to 82 s.", "r²SCAN relaxation (6 atoms, 264 k-points, 6 steps): 24 s on 4 vCPUs (Intel Xeon 6975P-C).", "r²SCAN single point with band energies (6 atoms, 320 k-points, bands at 444 k-points): 24 s on 4 vCPUs (AMD EPYC).", "r²SCAN single point with density of states (6 atoms, 144 k-points, 1,152-point k-mesh for the density of states): 9 s on 4 vCPUs (Intel Xeon 6975P-C).", "r²SCAN+SOC single point with density of states (6 atoms, 144 k-points, 1,152-point k-mesh for the density of states): 4 s on one H100 GPU.", "Together these used 10 vCPU-minutes and 4 s of an H100."]}}